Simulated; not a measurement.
{"formula": "V2P5", "space_group": "Pnma", "property": "relaxed structure and formation energy", "method": {"name": "r²SCAN", "program": "dft", "known_error": "On magnetic metals in our tests, it missed measured formation enthalpies by 0.08 eV per atom and volumes by 2% on average. Its competing phases and elements may have used any of our builds. Put on one zero, their energies agreed within 0.13 meV per atom in nine of ten, but about one magnetic run in fifty ended in another state."}, "notes": ["A learned potential took the relaxation's first steps, and DFT finished it. No distortion of lower symmetry was looked for, except any that an order of spins or orbitals brings, so the crystal may be unstable against one.", "The hull is built from a list of measured and predicted phases of these elements, in the same method. Most of those were relaxed by a learned potential and then loosely by DFT, which in a few left the potential's cell as it was.", "In our tests the cohesive energies of 22 transition metals missed by 0.4 eV per atom on average, and a compound carries its elements' errors in proportion.", "The states at the Fermi level are averaged over about 0.1 eV.", "A label such as V1 counts that element's sites, in the structure's order.", "The formation energy is relative to bcc V and black P (measured enthalpies usually start from red P or else from white P, which lies higher).", "Our list of phases has no other structure of this formula, so none was compared."], "caution": "Some of these results are doubtful; see the notes after them.", "structure": {"cell": {"a": 15.947, "b": 3.221, "c": 7.604}, "sites": [["V", "4c", 0.0952, 0.25, 0.1638], ["V", "4c", 0.2727, 0.25, 0.1756], ["P", "4c", 0.0198, 0.25, 0.8839], ["P", "4c", 0.0419, 0.25, 0.4546], ["P", "4c", 0.1202, 0.25, 0.6848], ["P", "4c", 0.3111, 0.25, 0.8476], ["P", "4c", 0.3126, 0.25, 0.4991]], "relaxed_in": "r²SCAN", "before_relaxation": {"source": "a guess, made by putting other elements into another crystal's structure, and relaxing or resizing it with learned potentials", "space_group": "Pnma", "cell": {"a": 15.971, "b": 3.188, "c": 7.633}, "sites": [["V", "4c", 0.0943, 0.25, 0.1625], ["V", "4c", 0.2719, 0.25, 0.171], ["P", "4c", 0.0217, 0.25, 0.8809], ["P", "4c", 0.0415, 0.25, 0.4533], ["P", "4c", 0.1198, 0.25, 0.68], ["P", "4c", 0.3113, 0.25, 0.8425], ["P", "4c", 0.3116, 0.25, 0.4943]]}}, "values": {"formation_energy_eV_per_atom": -0.52, "energy_above_hull_meV_per_atom": 63, "cohesive_energy_eV_per_atom": 4.27, "band_gap_eV": 0.0, "states_at_fermi_level_per_eV_per_atom": 0.39, "unenhanced_sommerfeld_coefficient_mJ_per_K2_per_mol_of_atoms": 0.93, "density_g_per_cm3": 4.37, "volume_Å3_per_atom": 13.95, "magnetic_order": "antiferromagnetic", "kind_of_order_is_decided_in_this_method": false, "net_moment_μB_per_formula_unit": 0.0, "dimensions_of_bonding": 3, "is_polar": false, "nearest_neighbours_Å": {"P–P": 2.15, "V–P": 2.35}, "neighbours": {"V1": "8 P at 2.37 to 2.60 Å and 3 V (1 at 2.83 and 2 at 3.22 Å)", "V2": "8 P at 2.35 to 2.57 Å and 1 V at 2.83 Å", "P1": "3 P (1 at 2.20 and 2 at 2.47 Å) and 3 V (1 at 2.44 and 2 at 2.47 Å)", "P2": "3 P (1 at 2.15 and 2 at 2.20 Å) and 1 V at 2.37 Å", "P3": "2 P at 2.15 and 2.20 Å and 2 V at 2.35 Å", "P4": "5 V (2 at 2.47, 1 at 2.57 and 2 at 2.60 Å) and 3 P (1 at 2.65 and 2 at 2.79 Å)", "P5": "5 V (2 at 2.50, 2 at 2.51 and 1 at 2.54 Å) and 3 P (1 at 2.65 and 2 at 2.79 Å)"}, "lowest_mixture_of_other_formulas": [{"formula": "VP2", "space_group": "C2/m", "share_of_atoms": 0.643, "formation_energy_eV_per_atom": -0.66, "structure_is_from": "the Materials Project"}, {"formula": "VP4", "space_group": "C2/c", "share_of_atoms": 0.357, "formation_energy_eV_per_atom": -0.446, "structure_is_from": "the Materials Project"}], "energy_above_that_mixture_meV_per_atom": 63}, "notes_on_the_results": {"notes": ["Through its 8 P, V1 shares faces with 3 V, edges with 4 V, and corners with 4 V. Through its 8 P, V2 shares faces with 3 V, edges with 6 V, and corners with 4 V.", "The relaxed crystal is itself among the listed phases, one built by analogy with a form of Nb₂P₅.", "The magnetic order is undecided, since the lowest states are too close to rank with confidence. DFT often gives a metal weak moments that the real one lacks, so this one's may not be real."]}, "run_times": {"relaxation_and_ground_state": ["The learned potential PET-OMat, first guess at the structure, which DFT may not use (28 atoms): 11 s on 4 vCPUs (AMD EPYC).", "r²SCAN single point (28 atoms, 30 k-points, spin-polarised): 43 s on 4 vCPUs (AMD EPYC).", "r²SCAN single point, 53 runs: from 7 s (28 atoms, 96 k-points, light settings) to 74 s (28 atoms, 240 k-points, spin-polarised) on 16 vCPUs, summing to 26 min.", "r²SCAN relaxation, 3 runs (28 atoms): from 22 s (108 k-points, 6 steps) to 43 s (96 k-points, spin-polarised, 5 steps) on 16 vCPUs (AMD EPYC), summing to 89 s.", "r²SCAN single point with band energies (28 atoms, 240 k-points, bands at 126 k-points, spin-polarised): 2.0 min on 16 vCPUs (AMD EPYC).", "Together these used 8.0 vCPU-hours."]}}